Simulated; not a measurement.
{"formula": "C32H20Cl4Cu2N2O8", "space_group": "C2/m", "property": "band gap", "method": {"name": "HSE06, without phonons or spin–orbit coupling", "program": "dft", "known_error": "In our tests on nine magnetic oxides of copper, HSE06's gap was always wider than the measured one, by 1.4 eV on average."}, "notes": ["Excitations within a partly filled d shell can absorb light far below this gap.", "Coordinates of k are in the reciprocal axes of the conventional cell.", "The remaining notes are on the crystal's structure and ground state.", "r²SCAN binds monovalent Cu in oxides too weakly against divalent Cu and the metal, by about 0.1 eV for each Cu atom in our test against measurement. So it makes Cu₂O unstable against CuO and Cu, though the real one is stable. r²SCAN binds monovalent Cu in halides too weakly against divalent Cu and the metal, by 0.3 to 0.5 eV for each Cu atom in our tests against measurement. So it makes the real CuCl, CuBr and CuI unstable, and halides with less Cu too stable.", "r²SCAN+rVV10 can choose the wrong magnetic order, or give one to a crystal that really has none."], "values": {"band_gap_eV": 3.89, "gap_type": "indirect, but nearly direct", "valence_top_at": "zone-boundary point k = (0.5, 0.5, −0.5)", "conduction_bottom_at": "zone-boundary point k = (1, 0, 0)", "least_direct_gap_eV": 3.9, "least_direct_gap_at": "zone-boundary point k = (0.5, 0.5, −0.5)", "sizes_of_the_largest_moments_within_atomic_spheres_μB": {"Cu": 0.76}}, "structure": {"cell": {"a": 16.185, "b": 9.658, "c": 12.18, "beta": 122.84}, "sites": [["N", "4g", 0, 0.1432, 0], ["H", "8j", 0.0242, 0.2227, 0.7535], ["H", "8j", 0.1179, 0.2785, 0.4049], ["H", "8j", 0.1513, 0.1311, 0.1202], ["H", "8j", 0.1467, 0.2777, 0.6268], ["H", "8j", 0.2059, 0.2216, 0.878], ["Cu", "4g", 0, 0.3682, 0], ["C", "4i", 0.0142, 0, 0.739], ["C", "4i", 0.2172, 0, 0.8817], ["C", "4i", 0.3255, 0, 0.9435], ["C", "4i", 0.3554, 0, 0.364], ["C", "4i", 0.3896, 0, 0.6122], ["C", "4i", 0.4246, 0, 0.7536], ["C", "8j", 0.0639, 0.1258, 0.7773], ["C", "8j", 0.0838, 0.0718, 0.0666], ["C", "8j", 0.1227, 0.3753, 0.4528], ["C", "8j", 0.1396, 0.3743, 0.5772], ["C", "8j", 0.1658, 0.1248, 0.8487], ["O", "8j", 0.0599, 0.3836, 0.191], ["O", "8j", 0.1326, 0.3834, 0.0343], ["Cl", "4i", 0.1138, 0, 0.3599], ["Cl", "4i", 0.3438, 0, 0.2136]], "relaxed_in": "r²SCAN+rVV10", "starting_structure": "a measured one from the Crystallography Open Database"}, "ground_state": {"method": "r²SCAN+rVV10", "program": "dft", "energy_above_hull_meV_per_atom": 265, "band_gap_eV": 1.37, "magnetic_order": "antiferromagnetic"}, "run_times": {"this_property": ["HSE06 single point with band energies (68 atoms, 15 k-points, bands at 5 k-points, spin-polarised): 1.7 min on 32 vCPUs (AMD EPYC)."]}}